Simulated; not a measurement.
{"formula": "Cs2Hg3S4", "space_group": "Ibam", "property": "relaxed structure and ground state", "method": {"name": "r²SCANh", "program": "dft", "in_general": "The crystal is relaxed with density functional theory in a plane-wave PAW code, using r²SCANh, a hybrid of r²SCAN with a tenth of exact exchange, with spin. DFT starts from a learned potential's guess (PET-MAD or PET-OMat) where that lies near the starting structure, and from the starting structure too where the guess goes far. A few collinear magnetic orders are tried wherever a moment survives, and the relaxation keeps the starting symmetry unless such an order lowers it. All this is at 0 K, for perfectly ordered crystals, without zero-point energy, spin–orbit coupling, a Hubbard U or long-range dispersion forces. Here r²SCAN relaxes each crystal first and searches its magnetic orders. r²SCANh then relaxes it again on a coarser k-mesh, and its energy is corrected to the usual mesh by the change that r²SCAN shows between the two. That leaves an error of about 2 meV per atom in an insulator, and up to 20 in a metal. Where both functionals give a crystal no moments and a gap of over 0.15 eV, and r²SCAN shows that the coarser mesh displaces its structure, that is corrected in the same way."}, "structure": {"cell": {"a": 6.321, "b": 11.76, "c": 14.54}, "sites": [["Cs", "8j", 0.2425, 0.3785, 0], ["Hg", "4a", 0, 0, 0.25], ["Hg", "8g", 0, 0.3453, 0.25], ["S", "16k", 0.2231, 0.1311, 0.1437]], "relaxed_in": "r²SCANh", "starting_structure": "a measured one from the Crystallography Open Database", "before_relaxation": {"space_group": "Ibam", "cell": {"a": 6.278, "b": 11.601, "c": 14.431}, "sites": [["Cs", "8j", 0.2418, 0.3788, 0], ["Hg", "4a", 0, 0, 0.25], ["Hg", "8g", 0, 0.3402, 0.25], ["S", "16k", 0.2205, 0.1316, 0.143]]}}, "values": {"volume_Å3_per_atom": 30.02, "density_g_per_cm3": 6.12, "formation_energy_eV_per_atom": -0.754, "band_gap_eV": 2.88, "least_direct_gap_eV": 2.9, "magnetic_order": "none"}, "measured": ["Measured at 293 K: a = 6.278 Å, b = 11.601 Å and c = 14.431 Å (Islam et al., Chemistry of Materials, 2014; COD 4002165). The relaxed volume is 2.8% larger. In the measured cell, the relaxed fractional coordinates put every atom within 0.06 Å of its measured place."], "notes_on_the_results": {"notes": ["Relaxed Cs₂Hg₃S₄: space group Ibam, 18 atoms in the primitive cell, 30.02 Å³ per atom, 6.12 g/cm³", "Neighbours: Cs has 8 S at 3.58 to 3.89 Å [CsS₈ cube]. Hg1 has 4 S at 2.60 Å [HgS₄ tetrahedron, angles 107 to 114°]. Hg2 has 2 S at 2.35 Å (166° apart) [2 more S at 3.27 Å]. S has 2 Hg at 2.35 and 2.60 Å (95° apart) and 4 Cs at 3.58 to 3.89 Å. The shortest Hg–Hg distance is 3.64 Å and Cs–Hg 3.96 Å.", "Formation energy: −0.754 eV per atom, from bcc Cs (space group Im-3m), bcc Hg (space group Im-3m; r²SCANh puts this form 12 meV per atom lower than α-Hg) and orthorhombic S₈ (space group Fddd).", "Magnetism: no moments.", "r²SCAN had relaxed the crystal to 30.12 Å³ per atom.", "Band gap (r²SCANh): 2.88 eV, indirect, from a point near k = (0.22, 0, 0) to Γ. At their nearest, the two edges' k-points lie 0.22 Å⁻¹ apart. The least direct gap is 2.90 eV, at Γ. On this structure r²SCAN's gap is 2.28 eV, and its least direct gap is 2.30 eV. Here k is in the reciprocal axes of the conventional cell."]}, "run_times": {"this_calculation": ["r²SCAN single point, 4 runs (18 atoms): from 12 s (12 k-points) to 25 s (80 k-points) on 4 vCPUs (AMD EPYC), summing to 83 s.", "r²SCAN relaxation (18 atoms, 24 k-points, 4 steps): 5 s on 16 vCPUs (AMD EPYC).", "r²SCANh relaxation (18 atoms, 12 k-points, 4 steps): 69 s on 16 vCPUs (Intel Xeon).", "r²SCAN single point with band energies (18 atoms, 24 k-points, bands at 59 k-points): 12 s on 16 vCPUs (Intel Xeon).", "r²SCAN single point with band energies (18 atoms, 24 k-points, bands at 11 k-points): 18 s on 4 vCPUs (AMD EPYC).", "r²SCANh single point with band energies (18 atoms, 24 k-points, bands at 2 k-points): 21 s on 32 vCPUs (AMD EPYC).", "Together these used 41 vCPU-minutes."]}}